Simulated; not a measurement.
{"formula": "DyAl3Cl12", "space_group": "P3_112", "property": "point defect", "of": {"defect": "Cl vacancy", "site": ["Cl", "6c", 0.0092, 0.1754, 0.5147]}, "method": {"name": "HSE06 supercell at one k-point, with the atoms held where r²SCAN+rVV10 left them after a search in PBEsol, and corrected for its size", "program": "VASP 6.6.1, with our DFT code for the band gap and the permittivities, and pydefect 0.10.1 for the correction", "known_error": "Seven anion vacancies' levels were 0.5 eV from measured ones on average."}, "notes": ["Only the nearest neighbours are listed, so longer bonds may be left out.", "The remaining notes are on the crystal's structure and ground state.", "Dy is calculated as trivalent, with its 4f electrons held in the core, so their moment and levels are left out. Its PAW file is pslibrary's, regenerated with an added f projector that was set by agreement with VASP.", "The gap in r²SCAN+rVV10 is usually too narrow, but the 4f levels that are left out, above all Pr's and Tb's, can really lie inside a wide gap, and make the real one narrower still."], "caution": "Some of these results are doubtful; see the notes after them.", "values": {"host_band_gap_eV": 5.7, "stable_charges": [1, 0, -1], "transition_levels": [{"charges": "+1/0", "above_valence_band_eV": 3.71, "below_conduction_band_eV": 2.0}, {"charges": "0/-1", "above_valence_band_eV": 3.73, "below_conduction_band_eV": 1.97}]}, "structure": {"cell": {"a": 10.331, "c": 15.305}, "sites": [["Dy", "3a", 0.1689, 0.8311, "1/3"], ["Al", "3b", 0.9286, 0.0714, "5/6"], ["Al", "6c", 0.0305, 0.4434, 0.2653], ["Cl", "6c", 0.0092, 0.1754, 0.5147], ["Cl", "6c", 0.0208, 0.4775, 0.6087], ["Cl", "6c", 0.1589, 0.3401, 0.2846], ["Cl", "6c", 0.1616, 0.5028, 0.8041], ["Cl", "6c", 0.2796, 0.1297, 0.3849], ["Cl", "6c", 0.5007, 0.1808, 0.8753]], "relaxed_in": "r²SCAN+rVV10", "starting_structure": "a measured one from the Crystallography Open Database"}, "ground_state": {"method": "r²SCAN+rVV10", "program": "our DFT code", "energy_above_hull_meV_per_atom": 39, "magnetic_order_without_4f_moments": "none"}, "notes_on_the_results": {"notes": ["Charges from +1 to −1 were calculated, in a supercell of 48 atoms whose images lie 10.3 Å apart. There, at one mean-value k-point, away from Γ, VASP relaxed eight defect structures with PBEsol, and then, with r²SCAN+rVV10, the best at each charge that the defect held. A relaxation stops, often at its first step in the second functional, once it is predicted to gain under 4 meV more in the first or 8 meV in the second, and that gain is counted. One that runs out of steps may have up to 50 meV left. The size correction (after Kumagai and Oba) uses a static permittivity taken as 3.9. In our DFT code's perturbation theory with r²SCAN a polar vibration is too near zero in frequency to fix the permittivity, and that vibration is taken as real and very soft. Of two sites it is on the one that is lowest at a charge of +1, by 0.22 eV in PBEsol. Its other charges were started only there, and on another site its levels may differ. Of the six sites that Cl has, only three were calculated.", "VASP then ran HSE06 on three of the defect's structures and on the perfect cell, with the atoms held. Those are the states that were stable in r²SCAN or might become so, and the hybrid hasn't tested any other charge. The valence-band top is the perfect cell's highest level, moved by r²SCAN's step from its k-point to the true top, and the gap of 5.7 eV is HSE06's by our DFT code. The 4f electrons of Dy are held in the core, so any band edge, level or trapping that they would bring is left out.", "As the Fermi level rises through the gap, the defect's charge goes from +1 to 0, then −1. (+1/0) lies 3.71 eV above the valence-band top and 2.00 eV below the conduction-band bottom. (0/−1) lies 3.73 eV above the valence-band top and 1.97 eV below the conduction-band bottom.", "Counting from the valence-band top, the study from r²SCAN+rVV10's energies, in the same gap, has (+1/0) at 3.60 eV; (0/−1) at 3.84 eV.", "At a charge of +1, one Al atom nearby moves 1.5 Å away from the site, and then has 4 Cl at 2.11 to 2.25 Å. At a charge of 0, with one unpaired electron and 61% of the atoms' spin on one Al, one Cl atom nearby moves 2.2 Å, to lie between two empty sites, and then has 1 Al at 2.31 Å and 1 Dy at 2.61 Å. At a charge of −1, its nearest Al (at first 2.14 Å away) moves about 0.7 Å inwards.", "It didn't settle on every site, so a lower one may have been missed.", "The charge 0 is stable by only 0.01 eV, which is within this method's error, so it may not be stable at all. HSE06 often makes so wide a gap too narrow, by a few tenths of an eV or, in the widest, by over 2 eV, so levels may lie further from one edge or both than is given, and one just inside the true gap may be missed.", "The remaining notes are on the crystal's structure and ground state.", "Its volume ends 5% smaller than in the measured structure from which it began. The calculation leaves out thermal and zero-point expansion."]}, "run_times": {"this_property": ["Our DFT code, r²SCAN single point (48 atoms, 12 k-points): 48 s on 4 vCPUs (AMD EPYC).", "Our DFT code, r²SCAN single point (48 atoms, 48 k-points): 26 s on 16 vCPUs (AMD EPYC).", "Our DFT code, r²SCAN single point with band energies, 3 runs (48 atoms): from 18 s (12 k-points, bands at 3 k-points) to 33 s (12 k-points, bands at 18 k-points) on 16 vCPUs (AMD EPYC), summing to 70 s.", "Our DFT code, HSE06 single point (48 atoms, 3 k-points): 2.0 min on 32 vCPUs (AMD EPYC).", "Our DFT code, r²SCAN DFPT Γ-point phonons, permittivity and Born charges with their ground state (48 atoms, 12 k-points): 90 min on 16 vCPUs (AMD EPYC).", "pydefect, finite-size charge corrections, 9 runs: 2 to 3 s each on 4 vCPUs, summing to 19 s.", "Its runs, timed or not, include those on the perfect crystal, and the semilocal search for the defect's structures."]}}